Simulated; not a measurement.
{"material": "amorphous SiO₂/largely crystalline HfO₂ with an oxide layer of 50% Ge and 50% Lu, at 10.9×10¹⁴ cations/cm²", "family": "thinner and thicker dipole layers between amorphous silica and largely crystalline hafnia", "design": {"dopant": "Ge", "codopant": "Lu", "share": 50, "cations": 12}, "added_cations_1e14_per_cm2": {"Ge": 5.44, "Lu": 5.44}, "method": "Learned potentials made this structure. NEP89 quenched the two films, and PET-MAD relaxed them, and then, with every mass set to 25 u, melted the middle of the stack at 5000 K, held it at 3200 K for 4.5 ps, cooled it to 1400 K in 9 ps and then to 100 K, and relaxed it. r²SCAN at 500 eV (PAW, Γ point, dipole correction) then relaxed it for up to 12 steps, towards 0.12 eV/Å. Atoms tagged 0 stayed where the potentials put them, and those tagged 2 moved as one body. The undoped stacks' and crystalline oxides' values were calculated beforehand in the DFT code, with the same PAW files. A threshold shift is the vacuum step of a blank, which is the same stack with a layer of HfO₂, less this stack's. The blank's layer has as many cations as this one. What HSE06 adds to the blank is taken from a blank with eight. No cell was tested for whether bonds still join the silica to the hafnia.", "check_against_measurements": "At this dose the method failed its check. With La, Al and Y, mean shifts from the blank were 0.37 V off, where predicting no shift gives 0.29, though the three came out in the measured order. From the stack with no layer, which wasn't the check's zero, they were 0.20 V off. The measured values were interpolated or scaled from other doses, and the other elements and quantities are unchecked at this one. No measured shift was compared for Ge. No measured shift was compared for Lu.", "limits": "There is no silicon channel, gate metal or fixed charge, and the layer was put at the interface by hand. The potentials have no explicit long-range electrostatics. PET-MAD's energies favour large dipoles more than r²SCAN's do, so it probably exaggerates differences between layers. The slab's free faces can set its gap. The melt's height is fixed by an assumed volume for each oxide, which the added thickness mostly repeats.", "note": "This is one small glass. Its step scatters from glass to glass by 0.6 to 1.2 V, depending on the layer, so only the mean of many is a prediction. A state's shares are as the DFT code divides it among the atoms, and another division would give other shares.", "zero_of_the_shifts": "The blank only adds HfO₂ to HfO₂, which should shift nothing, yet its vacuum step lies 0.41 ± 0.05 V from that of the stack with no layer, for an unknown cause. So the zero of these shifts is unsure by about that much, and those from the blank were mostly more negative than the measured ones. This layer's mean shift is negative from the blank and positive from the stack with no layer, so the calculation doesn't show which way it moves a threshold.", "threshold_shift_of_all_cells_V": {"mean": -0.181, "standard_error": 0.082, "cells": 127, "mean_from_the_stack_with_no_layer": 0.219}, "r2SCAN": {"vacuum_step_hafnia_less_silica_eV": -2.099, "slab_gap_eV": 3.279, "highest_filled_state_shares": {"O": 0.92, "Si": 0.02, "Hf": 0.0, "Lu": 0.06, "Ge": 0.0}, "lowest_empty_state_shares": {"O": 0.54, "Si": 0.01, "Hf": 0.2, "Lu": 0.01, "Ge": 0.24}, "threshold_shift_V": -0.693, "largest_force_left_eV_per_angstrom": 0.1, "dopants": {"Ge": {"effective_coordination_number": 3.95, "oxygen_bond_angstrom": 1.762, "share_of_its_oxygens_on_Si": 0.19, "share_of_its_oxygens_on_Hf": 0.52}, "Lu": {"effective_coordination_number": 4.87, "oxygen_bond_angstrom": 2.21, "share_of_its_oxygens_on_Si": 0.33, "share_of_its_oxygens_on_Hf": 0.5}}, "Si_O_Si_bridges": 41, "oxygens_on_one_Si": 14, "O_O_bonds": 0}, "structure_from_the_learned_potentials": {"cell_angstrom": [10.5, 10.5, 30.0], "elements": "O O O O O O Si O O O O Si O Si O O O O O O Si Si O O O Si O O Si Si O O Si O O O Si Si O O O Si O Si O Si O O O O O Si Si Si O O Si Si O Si O Si O Si O O O Si O O O Si O Hf Hf O O Hf O Hf Hf O O Hf O O Hf O O O O O Hf Hf Hf O O O O O O Hf O Hf O O O Hf O Hf O Hf Hf Hf O O Hf O O O O O O Hf O O O O O O O O Hf O O O Hf Hf O O Hf Hf O O O Lu O O O Ge Lu Ge O O Lu O O Lu O O O O Ge O Ge O O Lu O Lu O Ge O O O O Ge", "tags": "011100101001001010101011100101000010110010110100011001110010010011011101122211221122222221111111222122221222111221111121211112221121122121222111111111111111111111111111111111111", "positions_angstrom": [[5.513, 0.102, 5.468], [9.815, 0.565, 9.749], [9.914, 8.894, 11.177], [6.05, 6.9, 10.306], [1.048, 9.253, 6.231], [4.401, 6.578, 8.356], [4.36, 3.504, 9.608], [0.268, 1.223, 5.426], [4.642, 2.189, 10.497], [9.171, 1.807, 7.413], [7.974, 6.078, 5.298], [5.755, 5.603, 11.341], [6.774, 4.021, 6.277], [9.333, 6.546, 8.04], [6.622, 1.923, 12.321], [2.059, 8.61, 8.545], [9.924, 1.827, 15.948], [5.366, 3.629, 8.358], [9.311, 6.797, 9.616], [2.837, 3.448, 8.918], [5.089, 7.699, 9.302], [8.251, 4.642, 6.077], [2.083, 1.57, 13.694], [8.142, 7.206, 12.072], [5.281, 6.272, 12.725], [6.03, 10.327, 8.482], [4.247, 4.987, 6.314], [6.32, 0.272, 10.036], [10.263, 1.562, 8.565], [2.457, 8.739, 10.092], [8.074, 7.434, 7.485], [4.642, 2.486, 6.059], [9.298, 1.867, 5.792], [9.106, 3.44, 5.355], [0.017, 0.814, 12.226], [2.879, 0.58, 5.967], [5.594, 1.125, 11.278], [1.433, 6.078, 11.443], [4.71, 0.629, 7.941], [7.489, 8.835, 5.372], [0.523, 9.33, 19.222], [4.408, 0.924, 6.351], [1.94, 7.518, 11.006], [0.951, 2.063, 12.703], [7.22, 0.104, 7.428], [9.071, 3.465, 20.129], [5.75, 8.758, 8.245], [9.016, 5.047, 7.466], [2.831, 7.26, 6.411], [1.539, 2.811, 11.368], [1.707, 10.066, 10.657], [1.318, 0.357, 6.347], [1.547, 7.996, 7.137], [1.527, 3.539, 9.903], [0.557, 8.482, 15.343], [1.419, 5.122, 10.166], [7.268, 7.373, 6.052], [4.265, 6.544, 6.734], [7.088, 4.723, 11.577], [5.257, 3.793, 6.746], [1.049, 0.831, 7.884], [0.24, 4.916, 17.807], [5.643, 7.14, 6.092], [7.098, 10.354, 5.816], [4.542, 4.762, 10.611], [4.061, 8.642, 10.163], [0.276, 7.023, 7.42], [0.116, 10.327, 10.953], [3.252, 9.458, 15.059], [0.22, 3.0, 9.139], [8.124, 0.929, 5.154], [9.378, 7.377, 11.112], [2.191, 10.054, 21.131], [0.404, 2.008, 24.415], [0.405, 7.263, 24.413], [5.657, 3.162, 24.836], [3.991, 10.212, 19.223], [5.709, 3.702, 19.306], [9.159, 8.413, 24.838], [9.156, 9.848, 23.309], [0.362, 0.585, 20.64], [9.111, 10.163, 21.164], [2.15, 8.411, 24.839], [7.404, 7.265, 24.418], [7.404, 0.759, 22.828], [3.904, 0.759, 22.826], [2.155, 4.597, 23.316], [5.655, 8.412, 24.846], [9.155, 5.971, 24.786], [2.03, 2.044, 20.753], [4.154, 7.654, 19.244], [7.733, 8.02, 19.477], [5.858, 9.001, 19.459], [4.43, 7.878, 16.162], [7.448, 1.042, 20.678], [7.812, 6.244, 14.563], [7.408, 3.485, 23.022], [3.905, 6.01, 22.831], [0.408, 6.002, 22.834], [5.693, 2.186, 20.796], [0.406, 3.476, 23.024], [3.904, 7.261, 24.418], [5.652, 0.721, 24.783], [2.154, 9.846, 23.308], [9.437, 2.156, 20.994], [0.405, 8.726, 23.015], [2.158, 5.969, 24.788], [5.656, 4.602, 23.312], [3.913, 4.91, 19.407], [3.956, 1.071, 20.683], [7.713, 2.892, 19.438], [5.654, 9.85, 23.314], [9.159, 4.6, 23.315], [4.184, 6.35, 20.758], [7.027, 0.124, 19.012], [2.158, 7.344, 20.792], [2.346, 3.579, 19.488], [5.689, 10.171, 21.203], [2.153, 3.158, 24.844], [5.594, 8.764, 14.87], [3.905, 3.484, 23.027], [0.124, 1.485, 18.796], [9.804, 4.431, 16.521], [2.522, 8.86, 19.362], [9.744, 7.011, 20.486], [9.154, 0.718, 24.782], [3.906, 8.733, 23.029], [0.404, 0.752, 22.83], [8.203, 8.975, 14.523], [5.768, 4.927, 21.137], [7.404, 6.011, 22.834], [5.716, 8.801, 17.403], [7.49, 6.303, 20.646], [9.155, 3.16, 24.841], [5.653, 5.97, 24.786], [1.78, 4.866, 21.075], [7.405, 2.015, 24.411], [9.494, 8.107, 18.569], [7.404, 8.733, 23.027], [2.154, 0.716, 24.78], [3.904, 2.011, 24.412], [9.319, 7.54, 15.181], [3.923, 2.462, 19.072], [8.854, 4.689, 21.184], [7.092, 5.383, 18.906], [4.121, 4.36, 15.918], [10.35, 3.148, 13.502], [7.603, 3.621, 14.528], [1.748, 3.975, 15.155], [6.417, 2.45, 14.034], [6.604, 7.706, 13.408], [1.843, 9.332, 16.042], [5.849, 7.466, 21.003], [10.219, 4.11, 19.154], [3.982, 0.733, 14.063], [10.361, 6.263, 11.847], [2.621, 8.397, 17.328], [7.088, 9.894, 16.088], [5.692, 3.762, 17.262], [1.501, 0.37, 16.762], [10.474, 5.939, 14.432], [9.209, 9.883, 17.245], [0.738, 6.354, 21.064], [6.211, 0.982, 15.004], [1.687, 5.649, 14.408], [4.733, 2.996, 14.366], [4.724, 0.18, 12.246], [8.551, 4.961, 13.006], [2.194, 5.506, 12.741], [7.248, 5.253, 16.626], [5.383, 6.107, 16.117], [0.092, 3.294, 15.291], [0.245, 6.494, 18.088], [1.732, 4.283, 17.705], [2.983, 6.296, 15.353], [8.506, 7.256, 16.952], [10.358, 0.723, 17.279]]}, "structure_after_r2SCAN": {"cell_angstrom": [10.5, 10.5, 30.0], "elements": "O O O O O O Si O O O O Si O Si O O O O O O Si Si O O O Si O O Si Si O O Si O O O Si Si O O O Si O Si O Si O O O O O Si Si Si O O Si Si O Si O Si O Si O O O Si O O O Si O Hf Hf O O Hf O Hf Hf O O Hf O O Hf O O O O O Hf Hf Hf O O O O O O Hf O Hf O O O Hf O Hf O Hf Hf Hf O O Hf O O O O O O Hf O O O O O O O O Hf O O O Hf Hf O O Hf Hf O O O Lu O O O Ge Lu Ge O O Lu O O Lu O O O O Ge O Ge O O Lu O Lu O Ge O O O O Ge", "tags": "011100101001001010101011100101000010110010110100011001110010010011011101122211221122222221111111222122221222111221111121211112221121122121222111111111111111111111111111111111111", "positions_angstrom": [[5.513, 0.102, 5.468], [9.793, 0.551, 9.722], [9.907, 8.887, 11.14], [6.02, 6.943, 10.334], [1.048, 9.253, 6.231], [4.401, 6.578, 8.356], [4.348, 3.5, 9.595], [0.268, 1.223, 5.426], [4.626, 2.188, 10.49], [9.171, 1.807, 7.413], [7.974, 6.078, 5.298], [5.662, 5.613, 11.32], [6.774, 4.021, 6.277], [9.333, 6.546, 8.04], [6.587, 1.939, 12.302], [2.059, 8.61, 8.545], [9.765, 1.729, 15.754], [5.366, 3.629, 8.358], [9.279, 6.782, 9.61], [2.837, 3.448, 8.918], [5.069, 7.714, 9.292], [8.251, 4.642, 6.077], [1.997, 1.562, 13.655], [8.156, 7.214, 12.073], [5.172, 6.317, 12.676], [6.03, 10.327, 8.482], [4.247, 4.987, 6.314], [6.341, 0.286, 10.024], [10.263, 1.562, 8.565], [2.45, 8.747, 10.089], [8.074, 7.434, 7.485], [4.642, 2.486, 6.059], [9.298, 1.867, 5.792], [9.106, 3.44, 5.355], [-0.038, 0.799, 12.19], [2.879, 0.58, 5.967], [5.588, 1.128, 11.251], [1.418, 6.072, 11.392], [4.71, 0.629, 7.941], [7.489, 8.835, 5.372], [0.368, 9.257, 19.017], [4.408, 0.924, 6.351], [1.955, 7.516, 11.002], [0.883, 2.062, 12.645], [7.22, 0.104, 7.428], [8.947, 3.362, 19.933], [5.75, 8.758, 8.245], [9.016, 5.047, 7.466], [2.831, 7.26, 6.411], [1.518, 2.805, 11.334], [1.695, 10.07, 10.651], [1.318, 0.357, 6.347], [1.547, 7.996, 7.137], [1.517, 3.542, 9.876], [0.394, 8.435, 15.097], [1.399, 5.129, 10.11], [7.268, 7.373, 6.052], [4.265, 6.544, 6.734], [6.983, 4.725, 11.527], [5.257, 3.793, 6.746], [1.049, 0.831, 7.884], [0.113, 4.831, 17.65], [5.643, 7.14, 6.092], [7.098, 10.354, 5.816], [4.465, 4.78, 10.58], [4.055, 8.667, 10.155], [0.276, 7.023, 7.42], [0.099, 10.32, 10.922], [3.071, 9.391, 14.848], [0.204, 3.005, 9.126], [8.124, 0.929, 5.154], [9.377, 7.375, 11.092], [2.046, 9.973, 20.919], [0.256, 1.934, 24.193], [0.256, 7.188, 24.191], [5.508, 3.087, 24.614], [3.839, 10.131, 19.011], [5.582, 3.616, 19.085], [9.01, 8.338, 24.616], [9.007, 9.773, 23.087], [0.204, 0.494, 20.422], [8.955, 10.065, 20.943], [2.001, 8.336, 24.617], [7.256, 7.19, 24.196], [7.255, 0.684, 22.606], [3.755, 0.684, 22.604], [2.006, 4.522, 23.094], [5.506, 8.338, 24.623], [9.006, 5.896, 24.564], [1.868, 1.95, 20.516], [3.984, 7.574, 19.05], [7.571, 7.932, 19.283], [5.696, 8.894, 19.262], [4.256, 7.803, 15.961], [7.304, 0.949, 20.439], [7.592, 6.297, 14.405], [7.259, 3.41, 22.8], [3.756, 5.935, 22.609], [0.259, 5.927, 22.611], [5.556, 2.096, 20.565], [0.258, 3.401, 22.802], [3.755, 7.186, 24.195], [5.503, 0.646, 24.561], [2.005, 9.771, 23.086], [9.288, 2.068, 20.828], [0.256, 8.651, 22.793], [2.009, 5.894, 24.566], [5.508, 4.527, 23.09], [3.779, 4.823, 19.181], [3.807, 0.989, 20.453], [7.595, 2.797, 19.224], [5.506, 9.775, 23.092], [9.01, 4.525, 23.093], [4.022, 6.257, 20.539], [6.878, 0.027, 18.764], [1.99, 7.266, 20.579], [2.21, 3.499, 19.29], [5.549, 10.093, 20.983], [2.004, 3.083, 24.622], [5.425, 8.759, 14.726], [3.756, 3.409, 22.805], [-0.155, 1.384, 18.607], [9.661, 4.329, 16.4], [2.363, 8.784, 19.148], [9.574, 6.922, 20.305], [9.005, 0.644, 24.56], [3.757, 8.658, 22.806], [0.255, 0.677, 22.608], [7.995, 9.041, 14.392], [5.614, 4.84, 20.931], [7.255, 5.936, 22.612], [5.524, 8.706, 17.237], [7.334, 6.214, 20.435], [9.006, 3.086, 24.619], [5.504, 5.896, 24.564], [1.663, 4.797, 20.873], [7.256, 1.94, 24.189], [9.338, 8.016, 18.392], [7.255, 8.658, 22.805], [2.005, 0.641, 24.558], [3.755, 1.936, 24.19], [9.101, 7.572, 14.984], [3.776, 2.374, 18.859], [8.703, 4.599, 20.966], [6.942, 5.292, 18.709], [3.91, 4.308, 15.825], [10.231, 3.122, 13.381], [7.458, 3.656, 14.505], [1.586, 3.932, 15.028], [6.284, 2.471, 13.99], [6.436, 7.903, 13.125], [1.668, 9.266, 15.833], [5.68, 7.37, 20.8], [10.142, 3.999, 19.003], [3.901, 0.681, 13.988], [10.353, 6.26, 11.802], [2.455, 8.339, 17.125], [6.894, 9.88, 16.025], [5.555, 3.664, 17.067], [1.339, 0.278, 16.623], [10.273, 5.892, 14.353], [9.058, 9.76, 17.038], [0.584, 6.265, 20.841], [6.06, 0.992, 14.944], [1.49, 5.614, 14.322], [4.592, 2.989, 14.255], [4.751, 0.126, 12.196], [8.441, 4.978, 12.948], [2.118, 5.46, 12.701], [7.09, 5.197, 16.374], [5.186, 6.031, 16.011], [-0.052, 3.216, 15.166], [0.124, 6.399, 17.968], [1.613, 4.211, 17.517], [2.769, 6.269, 15.278], [8.396, 7.17, 16.776], [10.179, 0.622, 17.079]]}, "run_times": ["melt and quench of 2 cells with the learned potential PET-MAD, 64 runs (177 atoms): 4,263 to 6,006 s each on 4 vCPUs (AMD EPYC).", "r²SCAN relaxation, 127 runs (177 atoms): 154 to 1,325 s each on 16 vCPUs (AMD EPYC, Intel Xeon).", "HSE06 single point, 4 runs (177 atoms): 616 to 988 s each on 16 vCPUs (AMD EPYC, Intel Xeon).", "r²SCAN relaxation (177 atoms): 655 s on 16 vCPUs (Intel Xeon)."]}